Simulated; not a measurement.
{"formula": "YCl2", "space_group": "R3m", "property": "magnetic ground state among collinear orders", "method": {"name": "r²SCAN+rVV10", "program": "dft", "known_error": "On insulators without a U in our tests, it told rightly whether a magnet has a net moment or is an antiferromagnet in 124 of 135, missed measured ordered moments by 0.4 μB on average, and gave an order to 9 of 22 that really have none. Its competing phases and elements may have used any of our builds. Put on one zero, their energies agreed within 0.13 meV per atom in nine of ten, but about one magnetic run in fifty ended in another state."}, "notes": ["The moments are spins alone, and a site's is that within a sphere whose radius is about 0.4 of its atom's shortest bond.", "A label such as Cl1 counts that element's sites, in the structure's order.", "Without a U, the gap in r²SCAN+rVV10 of a compound with moments on an open d shell can be several times too narrow."], "caution": "Some of these results are doubtful; see the notes after them.", "values": {"magnetic_order": "ferromagnetic", "kind_of_order_is_decided_in_this_method": false, "net_moment_μB_per_formula_unit": 1.0, "magnetisation_T": 0.15, "site_moments_μB": {"Y": 0.33, "Cl1": 0.04, "Cl2": 0.04}, "list_of_orders": [{"order": "spins opposed in none of the Y–Y pairs at 6.40 Å and all at 6.78 Å", "energy_meV_per_magnetic_atom": -0.1}, {"order": "spins opposed in none of the Y–Y pairs at 6.40 Å and half at 6.78 Å", "energy_meV_per_magnetic_atom": -0.1}, {"order": "parallel spins", "energy_meV_per_magnetic_atom": 0}, {"order": "spins opposed in all of the Y–Y pairs at 6.40 Å and none at 6.78 Å (0.3 μB on only half of the Y)", "energy_meV_per_magnetic_atom": 3.3}]}, "structure": {"cell": {"a": 3.696, "c": 19.322}, "sites": [["Y", "3a", 0, 0, 0], ["Cl", "3a", 0, 0, 0.2441], ["Cl", "3a", 0, 0, 0.4225]], "relaxed_in": "r²SCAN+rVV10", "starting_structure": "a calculated one from the Alexandria database"}, "ground_state": {"method": "r²SCAN+rVV10", "program": "dft", "energy_above_hull_meV_per_atom": 33}, "notes_on_the_results": {"notes": ["By their coarse meshes of k-points, the list's energies can be several meV off.", "The magnetic order is undecided, since the lowest states are too close to rank with confidence. One of them has opposed spins and no net moment, and the values are for another.", "No state is clearly lower than this one, of those found from 13 collinear starts. The list's distances and energies, per Y, are from rougher runs with fewer k-points, on the structure relaxed from parallel spins. With the two compared states relaxed and with the full k-points, the best other state lies 0.1 meV per Y lower. That is so slight that parallel spins are shown by convention. The gap depends on the order: in r²SCAN+rVV10 and on the same k-points, another state, with opposed spins and no net moment, has a gap that is 0.31 eV wider. In the rougher runs, an opposed order at +3.3 meV per Y has a gap in r²SCAN+rVV10 that is 0.58 eV wider than parallel spins'. The list leaves out the state without moments, which lies at +285."]}}